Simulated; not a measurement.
{"formula": "HgCr2(P2O7)2", "space_group": "P-1", "property": "magnetic ordering temperature, exchange couplings and magnons", "method": {"name": "r²SCAN+U (U = 1 eV on Cr) fit to collinear orders' energies, with a classical Monte Carlo", "program": "The DFT code and UppASD 6.0.2", "known_error": "On oxides and fluorides with a U it was mostly too low, and came within a quarter of the measured ordering temperature for 7 of 9 in our first test but only 1 of 11 in a second, where it gave 0.1 to 2 times the measured one, and it was far too high for a ferromagnetic iodide."}, "notes": ["The couplings are from the energies of collinear orders, with the relaxed crystal held. 26 runs were made, in cells of up to 42 atoms. The k-meshes have 20 to 40 points.", "The magnons are from linear spin-wave theory without anisotropy.", "The Curie–Weiss temperature is much rougher than an ordering temperature, and can have the wrong sign where couplings compete.", "A coupling's neighbours are the number of such pairs that an atom of its first site has, on average.", "With the same couplings, quantum spins S would have mean-field and Curie–Weiss temperatures (S + 1)/S times as large as these classical ones.", "With a U the couplings and magnons may still be too strong. Classical spins order too low, which can hide that in the temperature.", "An element's sites are numbered as they come in the structure.", "The values leave out spin–orbit coupling.", "The remaining notes are on the crystal's structure and ground state.", "In our tests on oxides, the gap in r²SCAN with a U missed measured ones by 0.5 eV on average, and was about as often too wide as too narrow.", "r²SCAN+U can choose the wrong magnetic order, or give one to a crystal that really has none."], "structure": {"cell": {"a": 4.818, "b": 6.854, "c": 7.948, "alpha": 91.81, "beta": 93.12, "gamma": 105.8}, "sites": [["Hg", "1a", 0, 0, 0], ["Cr", "1b", 0, 0, 0.5], ["Cr", "1e", 0.5, 0.5, 0], ["P", "2i", 0.0257, 0.6349, 0.755], ["P", "2i", 0.3836, 0.762, 0.3054], ["O", "2i", 0.1201, 0.8185, 0.6544], ["O", "2i", 0.1384, 0.3112, 0.0896], ["O", "2i", 0.1747, 0.894, 0.306], ["O", "2i", 0.2093, 0.5348, 0.3519], ["O", "2i", 0.2693, 0.5507, 0.8104], ["O", "2i", 0.3733, 0.1905, 0.5618], ["O", "2i", 0.466, 0.7458, 0.1221]], "relaxed_in": "r²SCAN+U (U = 1 eV on Cr)", "starting_structure": "a guess, made by putting other elements into another crystal's structure, and relaxing or resizing it with learned potentials"}, "values": {"neel_temperature_K": 7.0, "mean_field_temperature_K": 10.0, "curie_weiss_temperature_K": 1.6, "model_keeps_the_order": true, "magnon_bandwidth_meV": 2.7, "fastest_magnon_speed_km_per_s": 0.66, "slowest_magnon_speed_km_per_s": 0.23, "mean_spins_with_what_they_induce_μB": {"Cr1": 3.0, "Cr2": 3.0}, "chief_couplings": [{"pair": "Cr1–Cr1", "distance_Å": 4.82, "neighbours": 2, "spins": "parallel", "J_meV": -0.35}, {"pair": "Cr1–Cr1", "distance_Å": 6.85, "neighbours": 2, "spins": "opposed", "J_meV": -0.01}, {"pair": "Cr1–Cr1", "distance_Å": 7.23, "neighbours": 2, "spins": "opposed", "J_meV": 0.03}, {"pair": "Cr1–Cr1", "distance_Å": 7.95, "neighbours": 2, "spins": "opposed", "J_meV": 0.01}, {"pair": "Cr2–Cr2", "distance_Å": 4.82, "neighbours": 2, "spins": "parallel", "J_meV": 0.3}, {"pair": "Cr2–Cr2", "distance_Å": 6.85, "neighbours": 2, "spins": "opposed", "J_meV": -0.05}, {"pair": "Cr2–Cr2", "distance_Å": 7.23, "neighbours": 2, "spins": "opposed", "J_meV": -0.29}, {"pair": "Cr1–Cr2", "distance_Å": 5.19, "neighbours": 2, "spins": "opposed", "J_meV": -0.34}, {"pair": "Cr1–Cr2", "distance_Å": 5.55, "neighbours": 2, "spins": "parallel", "J_meV": 0.47}, {"pair": "Cr1–Cr2", "distance_Å": 6.14, "neighbours": 2, "spins": "parallel", "J_meV": 0.25}, {"pair": "Cr1–Cr2", "distance_Å": 6.17, "neighbours": 2, "spins": "opposed", "J_meV": 0.01}]}, "ground_state": {"method": "r²SCAN+U", "program": "dft", "energy_above_hull_meV_per_atom": 0, "magnetic_order": "antiferromagnetic"}, "notes_on_the_results": {"notes": ["They are fitted to E = −Σ J e·e over pairs of unit vectors, so a positive J favours parallel spins. There are 14 couplings, out to 9.1 Å, which take in those of longer bonds. Of the couplings, 3 are too small to tell from none, and taken as none. The fit has no separate term for 2 bonds within that reach, the shortest at 7.89 Å, so their couplings are either missing or taken in by others. The fit misses the energies by 0.00 meV per spin, where those energies span 2.1 meV per spin.", "All of one atom's couplings add up to: Cr1 +1.32, Cr2 +3.37 meV. In such a sum each counts as positive where it favours this order. In the model, parallel spins lie 0.96 meV per spin above this order, with the structure held.", "In the model this order is stable against every small turn, so no spiral, canting or other order lies lower."]}, "run_times": {"this_property": ["r²SCAN+U single point, 26 runs (spin-polarised): from 10 s (42 atoms, 20 k-points) to 37 s (42 atoms, 24 k-points) on 16 vCPUs, summing to 9.9 min.", "UppASD, classical Heisenberg Monte Carlo temperature scan with the model's ground state and spin waves (4 spins and 30 couplings per cell, supercells of some thousands of spins): 19 s on 16 vCPUs (AMD EPYC).", "Together these used 2.7 vCPU-hours."]}}